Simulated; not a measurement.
{"formula": "CsCoCl3", "space_group": "P6_3/mmc", "property": "altermagnetism and spin splitting", "method": {"name": "r²SCAN+U+rVV10 (U = 2.3 eV on Co)", "program": "dft", "known_error": "Its classing of a given order agreed with a second analysis for all 137 antiferromagnets in our tests, so it is as sure as the calculated order and structure."}, "notes": ["These values belong to the calculated collinear order, which may well not be the real one, and another order would have others.", "The remaining notes are on the crystal's structure and ground state.", "In our tests on five chlorides and bromides, the gap in r²SCAN with a U was up to 1.5 eV too narrow.", "r²SCAN+U+rVV10 can choose the wrong magnetic order, or give one to a crystal that really has none."], "caution": "Some of these results are doubtful; see the notes after them.", "structure": {"cell": {"a": 7.157, "c": 5.947}, "sites": [["Cs", "2c", "1/3", "2/3", 0.25], ["Co", "2a", 0, 0, 0], ["Cl", "6h", 0.8424, 0.6848, 0.25]], "relaxed_in": "r²SCAN+U+rVV10 (U = 2.3 eV on Co)", "starting_structure": "a measured one from the Crystallography Open Database"}, "values": {"is_altermagnet": false, "largest_spin_moment_within_a_sphere_μB": 2.66, "best_other_order_less_best_altermagnet_meV_per_magnetic_atom": -0.3}, "measured": ["Measured: ordered moment 3.11 μB (for Co, extrapolated to 0 K, by neutron diffraction, on a single crystal).", "Measured: ordered moment 3.11 μB (single crystal, for Co, neutron diffraction)."], "ground_state": {"method": "r²SCAN+U+rVV10", "program": "dft", "energy_above_hull_meV_per_atom": 0, "magnetic_order": "antiferromagnetic"}, "notes_on_the_results": {"notes": ["In the calculated order, spins are opposed in all of the Co–Co pairs at 2.97 Å. The real crystal's pattern can be another.", "It isn't an altermagnet, since a translation takes one spin's atoms to the other's, which makes the two spins' bands the same at every k-point. Of the orders that were searched, the best altermagnet lies within 0.5 meV per Co of it, which is too close to rank. That compares the best order of each sort on the structure and k-points of the search's rougher runs, and so leaves out what each gains by relaxing. The two oppose about the same shares of the near pairs of spins, so a list of orders by those shares may show them as one."]}}